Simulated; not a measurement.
{"formula": "ScMn6Ga6", "space_group": "Imm2", "property": "magnetic ground state among collinear orders", "method": {"name": "r²SCAN", "program": "dft", "known_error": "On metals of V to Ni other than oxides and halides in our tests, it told rightly whether a magnet has a net moment or is an antiferromagnet in 82 of 96, made strong magnets' net moments 14% too large on average, and gave moments to 13 of 22 that have no magnetic order. Its competing phases and elements may have used any of our builds. Put on one zero, their energies agreed within 0.13 meV per atom in nine of ten, but about one magnetic run in fifty ended in another state."}, "notes": ["The moments are spins alone, and a site's is that within a sphere whose radius is about 0.4 of its atom's shortest bond.", "A label such as Mn1 counts that element's sites, in the structure's order.", "Plain r²SCAN's moments in the antiferromagnetic metals that we tested were about right where the measured ones are large, but 1 to 2 μB too high where those are about 2 μB or less. Plain r²SCAN also gives moments, small or large, to many metals that have no magnetic order.", "r²SCAN's large moments on Mn made several metals' volumes over 5% too large in our tests."], "caution": "Some of these results are doubtful; see the notes after them.", "values": {"magnetic_order": "antiferromagnetic", "kind_of_order_is_decided_in_this_method": true, "net_moment_μB_per_formula_unit": 0.0, "site_moments_μB": {"Sc": [0.12, -0.12], "Mn1": [3.08, -3.08], "Mn2": [3.27, -3.27], "Ga3": [0.06, -0.06], "Ga2": [0.03, -0.03], "Ga1": [0.04, -0.04]}, "list_of_orders": [{"order": "the ground state's order (spins opposed in all of the Mn2–Mn2 pairs at 2.57 Å, half of the Mn1–Mn2 pairs at 2.57 Å, none of the Mn1–Mn1 pairs at 4.01 Å, none of the Mn2–Mn2 pairs at 4.25 Å and none at 4.44 Å)", "energy_meV_per_magnetic_atom": -104}, {"order": "spins opposed in none of the Mn2–Mn2 pairs at 2.57 Å, half of the Mn1–Mn2 pairs at 2.57 Å, none of the Mn1–Mn1 pairs at 4.01 Å, none of the Mn2–Mn2 pairs at 4.25 Å and all at 4.44 Å", "energy_meV_per_magnetic_atom": -51}, {"order": "spins opposed in all of the Mn2–Mn2 pairs at 2.57 Å, half of the Mn1–Mn2 pairs at 2.57 Å, all of the Mn1–Mn1 pairs at 4.01 Å, none of the Mn2–Mn2 pairs at 4.25 Å and all at 4.44 Å", "energy_meV_per_magnetic_atom": -41}, {"order": "parallel spins", "energy_meV_per_magnetic_atom": 0}]}, "structure": {"cell": {"a": 8.498, "b": 8.988, "c": 5.18}, "sites": [["Sc", "2a", 0, 0, 0], ["Mn", "4c", 0.2466, 0, 0.4975], ["Mn", "8e", 0.2456, 0.2538, 0.7655], ["Ga", "4c", 0.3379, 0, 0.9822], ["Ga", "4d", 0, 0.1659, 0.5087], ["Ga", "4d", 0, 0.3434, 0.0385]], "relaxed_in": "r²SCAN", "starting_structure": "a calculated one from the Alexandria database"}, "ground_state": {"method": "r²SCAN", "program": "dft", "energy_above_hull_meV_per_atom": 27}, "notes_on_the_results": {"notes": ["By their coarse meshes of k-points, the list's energies can be several meV off.", "The crystal's relaxation began in space group Immm with 13 atoms in the primitive cell, and didn't keep that symmetry.", "Spins are opposed in all of the Mn1–Mn2 pairs at 2.52 Å and in all of the Mn2–Mn2 pairs at 2.59 Å. The spins form (001) layers 1.2 to 1.4 Å apart, two up and two down.", "This is the lowest state found from 19 collinear starts. The list's distances and energies, per Mn, are from rougher runs with fewer k-points, on the structure relaxed from parallel spins. With the two compared states relaxed and with the full k-points, this state lies 163 meV per Mn below parallel spins. The list leaves out further states, from −40 up."]}}